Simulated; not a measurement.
{"formula": "SrPdGa6", "space_group": "P4/mmm", "property": "optical response and colour of a metal", "method": {"name": "r²SCAN", "program": "dft", "known_error": "In our tests on 21 metals, its reflectance near 633 nm missed the measured one by 4 percentage points in the median, but by 19 to 28 in copper, TiN and AuAl₂, and in an earlier test by 38 in VN."}, "notes": ["The spectrum is that of independent particles, without local fields or spin–orbit coupling. The free electrons' damping isn't calculated, but taken as 0.1 eV. The transitions between bands are smeared by 0.1 eV, and their lifetimes, which would smooth peaks and dips, are left out.", "A reflectance is a flat surface's at normal incidence, and the colour is that of its mirror reflection in daylight. They and ε are means over polarisations. The film is free-standing and has that mean ε, and the sunlight is AM1.5G. The sphere is far smaller than the wavelength, and a value for a range is a mean over photon energy. The dip is the lowest clear local minimum from 390 to 750 nm, and its place is only rough.", "The lowest plasmon is taken as the first energy at which ε₁ rises through zero with an ε₂ under 2, or under 5 if that zero is sharp. The strongest peak of energy loss can lie far higher. Over 8 eV ε₁ often grazes zero, so the plasmon can be many eV wide, and another zero could have counted. Its energy hasn't been tested against measurement."], "structure": {"cell": {"a": 4.388, "c": 8.051}, "sites": [["Sr", "1a", 0, 0, 0], ["Pd", "1b", 0, 0, 0.5], ["Ga", "2h", 0.5, 0.5, 0.1541], ["Ga", "4i", 0, 0.5, 0.3317]], "relaxed_in": "r²SCAN", "starting_structure": "a calculated one from the Open Quantum Materials Database"}, "values": {"unscreened_plasma_energy_of_free_electrons_eV": 5.81, "least_unscreened_plasma_energy_over_polarisations_eV": 3.74, "polarisation_of_plasmon_and_onset": "across c", "lowest_plasmon_eV": 13.44, "interband_onset_eV": null, "reflectance_percent": {"450 nm": 58, "550 nm": 58, "633 nm": 57, "650 nm": 57}, "permittivity_at_633_nm": {"ε1": -4.2, "ε2": 20}, "dip_in_reflectance": {"wavelength_nm": 610, "reflectance_percent": 56}, "interband_ε2": {"0.5 eV": 53, "0.75 eV": 47, "1 eV": 34, "1.25 eV": 24, "1.5 eV": 20, "2 eV": 19, "3 eV": 15, "5 eV": 5.8}, "plasmonic_quality_−ε1/ε2_at_633_nm": 0.21, "colour_CIELAB": {"L*": 80, "a*": -1, "b*": 0, "C*": 1}, "sunlight_absorbed_by_an_opaque_piece_percent": 34, "daylight_through_a_10_nm_film_percent": 22, "width_of_hyperbolic_range_eV": 0.0, "absorption_of_a_small_sphere_in_water_um2_per_um3": {"400 to 700 nm": 14, "700 to 1350 nm": 5.2}, "mean_interband_ε2_from_800_to_2500_nm": 34}, "ground_state": {"method": "r²SCAN", "program": "dft", "energy_above_hull_meV_per_atom": 0, "magnetic_order": "none"}, "notes_on_the_results": {"notes": ["The free electrons' plasma energy is 5.81 eV (6.6 across c and 3.7 along c). The plasmon is given for light polarised across c, where the crystal conducts best. With the transitions between bands, the lowest plasmon lies at 13.44 eV, where that polarisation's ε₁ rises through zero and ε₂, with the free electrons' part, is 0.40.", "For light polarised across c, the ε₂ of the transitions between bands is already over 1 at 0.3 eV, the lowest energy that is looked at, so no onset is given. A clear window, in which it stays under 1 just above the plasmon, is looked for only where the plasmon lies under 5 eV.", "At 633 nm, by axis, ε is −6.4 + 23i across c and 0.33 + 13i along c. Depending on the polarisation, it reflects 62% across c and 46% along c, a contrast of 15 points by the unrounded values.", "The absorption of a small sphere of it in water has no strong, clear peak between 0.5 and 5 eV, but rises to 88 μm² per μm³ by 5 eV. The sphere's plasmon needs ε₁ near −3.5 and a small ε₂.", "From 1.95 eV to 3.14 eV, ε₁ is negative for one polarisation and positive for another, and that is the widest of several such stretches. But to count as hyperbolic it has to be larger in size than ε₂ in both, and no such range is 0.05 eV wide. Within that stretch it comes nearest at 2.64 eV, where ε is −8.2 + 15i across c and 6.0 + 18i along c."]}, "run_times": {"this_property": ["r²SCAN single point with independent-particle optics (8 atoms, 384 k-points, 56 empty bands): 11 min on 4 vCPUs (AMD EPYC)."]}}